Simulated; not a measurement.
{"material": "amorphous SiO₂/largely crystalline HfO₂ with an oxide layer of Tl", "family": "dipole layers between amorphous silica and largely crystalline hafnia", "design": {"dopant": "Tl", "codopant": null, "share": 50}, "added_cations_1e14_per_cm2": {"Tl": 7.26}, "method": "Learned potentials made this structure. NEP89 quenched the two films, and PET-MAD relaxed them, and then, with every mass set to 25 u, melted the middle of the stack at 5000 K, held it at 3200 K for 4.5 ps, cooled it to 1400 K in 9 ps and then to 100 K, and relaxed it. r²SCAN at 500 eV (PAW, Γ point, dipole correction) then relaxed it for up to 12 steps, towards 0.12 eV/Å. Atoms tagged 0 stayed where the potentials put them, and those tagged 2 moved as one body. The undoped stacks' and crystalline oxides' values were calculated beforehand in the DFT code, with the same PAW files. A threshold shift is the vacuum step of a blank, which is the same stack with a layer of HfO₂, less this stack's.", "check_against_measurements": "This method missed its check: for six elements, differences between mean shifts were 0.32 V off, where 0.25 was allowed and predicting no change gives 0.44. That supports a large change's direction, and not its size. The other quantities are unchecked. No measured shift was compared for Tl.", "limits": "There is no silicon channel, gate metal or fixed charge, and the layer was put at the interface by hand. The potentials have no explicit long-range electrostatics. PET-MAD's energies favour large dipoles more than r²SCAN's do, so it probably exaggerates differences between layers. The slab's free faces can set its gap. The melt's height is fixed by an assumed volume for each oxide, which the added thickness mostly repeats.", "note": "This is one small glass. Its step scatters from glass to glass by 0.6 to 1.2 V, depending on the layer, so only the mean of many is a prediction. A state's shares are as the DFT code divides it among the atoms, and another division would give other shares.", "zero_of_the_shifts": "The blank only adds HfO₂ to HfO₂, which should shift nothing, yet its vacuum step lies 0.26 ± 0.05 V from that of the stack with no layer, for an unknown cause. So the zero of these shifts is unsure by about that much, and those from the blank were mostly more negative than the measured ones.", "threshold_shift_of_all_cells_V": {"mean": -1.111, "standard_error": 0.082, "cells": 122, "mean_from_the_stack_with_no_layer": -0.859}, "r2SCAN": {"vacuum_step_hafnia_less_silica_eV": -0.552, "slab_gap_eV": 2.991, "highest_filled_state_shares": {"Si": 0.0, "O": 0.65, "Hf": 0.03, "Tl": 0.32}, "lowest_empty_state_shares": {"Si": 0.01, "O": 0.28, "Hf": 0.05, "Tl": 0.66}, "threshold_shift_V": -1.064, "largest_force_left_eV_per_angstrom": 0.087, "dopants": {"Tl": {"effective_coordination_number": 3.3, "oxygen_bond_angstrom": 2.632, "share_of_its_oxygens_on_Si": 0.43, "share_of_its_oxygens_on_Hf": 0.67}}, "Si_O_Si_bridges": 45, "oxygens_on_one_Si": 6, "O_O_bonds": 0}, "structure_from_the_learned_potentials": {"cell_angstrom": [10.5, 10.5, 29.0], "elements": "Si O Si O O O O O O Si O O O O Si Si O Si O Si O O O O Si O Si Si O O Si O O Si Si Si O O O Si O Si O O O Si Si Si Si O O O O O O O O O O O Si Si O O Si O O Si O O O O Hf O O O O O O O O O O O Hf Hf Hf O Hf O O O O O Hf Hf O O Hf O Hf O O O Hf O O O O Hf Hf O O Hf O O O O Hf Hf O O Hf Hf O O Hf O O Hf O O O Hf Hf O O O Hf O Hf O Hf O Tl Tl O Tl Tl Tl Tl O Tl Tl O O", "tags": "111010101100101011100001100001100000100110101101111001101110001000011100111121222112111212221112212122221211222122212111211211122111122112212222111111111111", "positions_angstrom": [[5.368, 8.317, 11.768], [9.804, 9.881, 12.133], [2.468, 8.483, 11.453], [9.895, 1.526, 6.137], [5.0, 4.898, 12.088], [2.95, 8.216, 5.415], [3.817, 7.984, 12.189], [3.954, 6.67, 8.84], [10.26, 0.91, 10.076], [0.637, 10.338, 13.011], [7.539, 0.433, 5.368], [5.524, 9.154, 5.34], [1.374, 7.262, 11.622], [8.316, 4.594, 7.78], [9.098, 0.359, 11.029], [4.426, 3.384, 8.663], [3.027, 3.172, 12.515], [7.215, 4.596, 8.927], [1.719, 2.421, 10.501], [0.412, 2.685, 6.68], [1.203, 8.597, 7.326], [1.874, 0.763, 8.304], [1.94, 2.366, 6.264], [7.267, 5.995, 9.823], [8.218, 5.209, 10.938], [10.326, 4.081, 6.115], [7.068, 9.426, 5.81], [8.041, 10.284, 8.41], [0.317, 2.795, 8.309], [5.392, 8.447, 10.129], [1.49, 2.761, 12.079], [9.375, 7.399, 7.36], [2.1, 6.208, 6.909], [9.219, 7.242, 5.743], [4.06, 9.236, 6.069], [2.875, 1.327, 7.114], [0.857, 1.472, 12.874], [3.12, 4.274, 8.334], [8.546, 5.795, 5.418], [6.192, 5.608, 13.002], [5.845, 9.706, 12.413], [1.636, 7.568, 6.136], [6.238, 7.156, 12.451], [5.764, 4.244, 8.309], [7.936, 3.762, 10.172], [4.496, 3.378, 11.831], [8.265, 1.59, 6.245], [4.161, 8.252, 9.087], [0.439, 6.696, 10.398], [4.513, 3.03, 10.246], [7.945, 10.198, 10.032], [0.289, 7.352, 5.21], [3.415, 0.221, 6.07], [9.705, 5.834, 10.941], [2.827, 8.774, 9.891], [9.588, 9.929, 8.074], [6.054, 5.366, 14.542], [5.446, 2.388, 12.647], [8.313, 1.439, 11.932], [7.849, 1.303, 7.824], [10.303, 8.498, 8.124], [2.657, 5.803, 8.384], [1.417, 5.872, 9.424], [7.112, 9.356, 7.442], [8.732, 4.411, 6.236], [4.313, 8.902, 7.621], [8.168, 8.371, 5.208], [0.929, 1.686, 9.303], [1.929, 9.8, 12.159], [10.416, 8.032, 9.657], [4.19, 2.051, 7.76], [7.878, 3.098, 5.744], [4.32, 9.836, 18.086], [9.338, 6.185, 17.949], [0.917, 5.923, 20.167], [6.013, 0.743, 18.131], [0.788, 4.272, 23.79], [9.609, 0.757, 18.192], [4.29, 4.272, 23.791], [0.789, 9.521, 23.791], [9.541, 1.862, 21.781], [2.53, 3.274, 18.037], [9.244, 3.531, 18.474], [7.79, 9.52, 23.79], [6.662, 0.918, 12.906], [2.585, 4.589, 19.546], [6.056, 7.363, 19.573], [4.291, 9.52, 23.791], [2.51, 7.442, 19.576], [6.04, 9.838, 21.971], [6.038, 1.865, 21.781], [9.541, 9.837, 21.97], [7.784, 0.941, 20.1], [6.542, 3.4, 18.538], [9.575, 7.295, 19.572], [2.539, 8.37, 23.362], [4.286, 7.08, 23.728], [9.519, 8.814, 17.95], [9.541, 3.121, 23.363], [2.466, 0.602, 17.918], [4.29, 5.705, 22.26], [7.792, 4.271, 23.791], [7.792, 7.079, 23.731], [4.291, 1.831, 23.738], [7.824, 10.044, 18.577], [2.54, 4.59, 21.972], [6.241, 8.806, 18.054], [7.868, 8.504, 19.917], [9.541, 4.585, 21.968], [6.04, 3.12, 23.364], [9.541, 8.37, 23.362], [0.587, 3.998, 12.528], [0.79, 7.079, 23.735], [4.292, 0.458, 22.265], [2.534, 7.116, 21.777], [4.116, 5.918, 20.173], [0.791, 1.83, 23.737], [4.23, 0.581, 20.031], [7.794, 4.941, 18.404], [0.756, 9.879, 18.427], [2.542, 1.868, 21.783], [4.401, 9.688, 16.143], [9.792, 2.13, 19.678], [2.54, 3.122, 23.366], [0.856, 0.602, 20.084], [2.385, 8.699, 17.971], [2.569, 1.796, 19.531], [6.041, 4.588, 21.973], [6.041, 7.113, 21.779], [5.805, 2.041, 19.687], [7.821, 5.896, 20.138], [1.028, 3.142, 20.024], [4.098, 3.144, 19.981], [7.791, 0.455, 22.264], [0.79, 5.707, 22.261], [0.719, 8.486, 19.884], [6.207, 6.148, 18.02], [7.79, 1.829, 23.733], [0.792, 0.458, 22.264], [0.615, 9.859, 14.522], [7.792, 5.704, 22.262], [9.543, 7.113, 21.779], [6.04, 8.37, 23.361], [2.541, 9.842, 21.974], [0.726, 4.436, 16.855], [2.093, 5.572, 13.625], [7.685, 5.083, 12.456], [9.202, 3.285, 13.946], [9.893, 7.869, 15.493], [4.424, 6.398, 16.245], [6.469, 8.949, 15.357], [6.978, 0.896, 14.757], [5.676, 2.687, 15.994], [2.81, 0.793, 15.286], [2.466, 6.016, 18.15], [4.322, 8.412, 19.626]]}, "structure_after_r2SCAN": {"cell_angstrom": [10.5, 10.5, 29.0], "elements": "Si O Si O O O O O O Si O O O O Si Si O Si O Si O O O O Si O Si Si O O Si O O Si Si Si O O O Si O Si O O O Si Si Si Si O O O O O O O O O O O Si Si O O Si O O Si O O O O Hf O O O O O O O O O O O Hf Hf Hf O Hf O O O O O Hf Hf O O Hf O Hf O O O Hf O O O O Hf Hf O O Hf O O O O Hf Hf O O Hf Hf O O Hf O O Hf O O O Hf Hf O O O Hf O Hf O Hf O Tl Tl O Tl Tl Tl Tl O Tl Tl O O", "tags": "111010101100101011100001100001100000100110101101111001101110001000011100111121222112111212221112212122221211222122212111211211122111122112212222111111111111", "positions_angstrom": [[5.371, 8.374, 11.765], [9.799, 9.922, 12.155], [2.462, 8.519, 11.45], [9.895, 1.526, 6.137], [5.01, 4.941, 12.026], [2.95, 8.216, 5.415], [3.819, 8.054, 12.196], [3.954, 6.67, 8.84], [10.283, 0.896, 10.069], [0.648, 10.41, 13.0], [7.539, 0.433, 5.368], [5.524, 9.154, 5.34], [1.381, 7.287, 11.629], [8.316, 4.594, 7.78], [9.108, 0.38, 11.025], [4.426, 3.384, 8.663], [3.043, 3.209, 12.48], [7.213, 4.609, 8.924], [1.73, 2.459, 10.472], [0.412, 2.685, 6.68], [1.203, 8.597, 7.326], [1.874, 0.763, 8.304], [1.94, 2.366, 6.264], [7.277, 6.017, 9.797], [8.221, 5.236, 10.921], [10.326, 4.081, 6.115], [7.068, 9.426, 5.81], [8.041, 10.284, 8.41], [0.317, 2.795, 8.309], [5.386, 8.478, 10.122], [1.501, 2.824, 12.042], [9.375, 7.399, 7.36], [2.1, 6.208, 6.909], [9.219, 7.242, 5.743], [4.06, 9.236, 6.069], [2.875, 1.327, 7.114], [0.845, 1.54, 12.822], [3.12, 4.274, 8.334], [8.546, 5.795, 5.418], [6.189, 5.648, 12.964], [5.866, 9.762, 12.396], [1.636, 7.568, 6.136], [6.236, 7.197, 12.424], [5.764, 4.244, 8.309], [7.931, 3.783, 10.17], [4.517, 3.411, 11.813], [8.265, 1.59, 6.245], [4.156, 8.254, 9.089], [0.453, 6.711, 10.407], [4.529, 3.02, 10.238], [7.959, 10.2, 10.031], [0.289, 7.352, 5.21], [3.415, 0.221, 6.07], [9.71, 5.85, 10.928], [2.82, 8.777, 9.881], [9.588, 9.929, 8.074], [6.033, 5.389, 14.499], [5.475, 2.453, 12.655], [8.33, 1.494, 11.889], [7.849, 1.303, 7.824], [10.303, 8.498, 8.124], [2.657, 5.803, 8.384], [1.427, 5.881, 9.433], [7.112, 9.356, 7.442], [8.732, 4.411, 6.236], [4.313, 8.902, 7.621], [8.168, 8.371, 5.208], [0.937, 1.691, 9.302], [1.912, 9.85, 12.119], [10.424, 8.041, 9.656], [4.19, 2.051, 7.76], [7.878, 3.098, 5.744], [4.501, 10.157, 17.961], [9.522, 6.51, 17.801], [1.093, 6.265, 20.021], [6.181, 1.069, 17.991], [0.971, 4.609, 23.648], [9.795, 1.092, 18.041], [4.472, 4.609, 23.648], [0.972, 9.858, 23.649], [9.724, 2.2, 21.639], [2.678, 3.607, 17.886], [9.441, 3.868, 18.346], [7.972, 9.857, 23.648], [6.694, 0.978, 12.882], [2.761, 4.916, 19.401], [6.234, 7.683, 19.436], [4.473, 9.858, 23.649], [2.685, 7.777, 19.443], [6.223, 10.175, 21.829], [6.221, 2.202, 21.639], [9.723, 10.174, 21.828], [7.974, 1.275, 19.952], [6.759, 3.715, 18.424], [9.762, 7.618, 19.44], [2.721, 8.707, 23.22], [4.469, 7.417, 23.586], [9.687, 9.131, 17.812], [9.723, 3.458, 23.221], [2.657, 0.932, 17.765], [4.473, 6.042, 22.118], [7.974, 4.608, 23.649], [7.975, 7.416, 23.589], [4.474, 2.168, 23.596], [8.014, 10.365, 18.446], [2.722, 4.927, 21.83], [6.433, 9.129, 17.926], [8.054, 8.835, 19.789], [9.723, 4.922, 21.826], [6.223, 3.457, 23.222], [9.723, 8.707, 23.22], [0.62, 4.074, 12.487], [0.972, 7.416, 23.593], [4.474, 0.796, 22.123], [2.717, 7.453, 21.635], [4.299, 6.254, 20.03], [0.973, 2.167, 23.595], [4.408, 0.911, 19.897], [7.964, 5.278, 18.249], [0.931, 10.2, 18.27], [2.724, 2.205, 21.641], [4.571, 9.959, 16.02], [9.972, 2.45, 19.538], [2.722, 3.459, 23.224], [1.036, 0.932, 19.926], [2.566, 9.026, 17.847], [2.745, 2.121, 19.384], [6.224, 4.925, 21.831], [6.223, 7.451, 21.637], [5.985, 2.362, 19.55], [8.002, 6.215, 19.986], [1.211, 3.469, 19.888], [4.279, 3.472, 19.805], [7.974, 0.792, 22.122], [0.972, 6.044, 22.119], [0.887, 8.826, 19.736], [6.378, 6.472, 17.874], [7.972, 2.166, 23.591], [0.974, 0.795, 22.122], [0.673, 9.983, 14.52], [7.975, 6.042, 22.12], [9.726, 7.45, 21.637], [6.222, 8.708, 23.219], [2.724, 10.179, 21.832], [0.836, 4.658, 16.743], [2.194, 5.588, 13.644], [7.683, 5.127, 12.435], [9.289, 3.31, 13.982], [9.918, 8.013, 15.462], [4.487, 6.71, 16.164], [6.618, 9.087, 15.307], [7.094, 1.002, 14.705], [5.743, 2.91, 15.905], [2.925, 0.959, 15.15], [2.642, 6.344, 18.012], [4.508, 8.736, 19.478]]}, "run_times": ["melt and quench of 2 cells with the learned potential PET-MAD, 64 runs (156 atoms): 1,839 to 5,260 s each on 4 vCPUs (AMD EPYC, Intel Xeon).", "r²SCAN relaxation, 122 runs (156 atoms): 89 to 1,435 s each on 16 vCPUs (AMD EPYC, Intel Xeon).", "HSE06 single point, 4 runs (156 atoms): 441 to 870 s each on 16 vCPUs (AMD EPYC, Intel Xeon)."]}